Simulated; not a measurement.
{"formula": "KPb2Cl5", "space_group": "P2_1/c", "property": "the elastic constants, and the bulk, shear and Young's moduli, in a hybrid", "method": {"name": "small strains in a hybrid, starting from the crystal as relaxed in r²SCANh", "program": "dft", "run_in": "r²SCANh", "as_run": ["The DFT code strained the relaxed crystal in r²SCANh. Its stresses are corrected for a coarse k-mesh by runs of r²SCAN."], "in_general": "The crystal is strained slightly along each independent direction, in the hybrid that relaxed it and its own magnetic order. Each cell's atoms are relaxed on a coarse k-mesh, and r²SCAN's change of stress on a fine one corrects for that, except in a magnetic or correlated insulator, or where a strain nearly closes r²SCAN's gap. The moduli are Hill's means at 0 K. The DFT code relaxes the crystal and each strained cell's atoms, and gives the stresses. Our own scripts combine them and fit the constants."}, "notes": ["The DFT code strained the relaxed crystal in r²SCANh. Its stresses are corrected for a coarse k-mesh by runs of r²SCAN."], "values": {"bulk_modulus_in_GPa": 25, "shear_modulus_in_GPa": 12, "Young's_modulus_in_GPa": 31}, "structure": {"cell": {"a": 8.856, "b": 7.984, "c": 12.557, "beta": 90.04}, "sites": [["K", "4e", 0.0098, 0.0476, 0.3291], ["Pb", "4e", 0.2446, 0.5667, 0.4943], ["Pb", "4e", 0.5104, 0.0014, 0.325], ["Cl", "4e", 0.0407, 0.1761, 0.0833], ["Cl", "4e", 0.2651, 0.6895, 0.72], ["Cl", "4e", 0.2677, 0.1527, 0.8118], ["Cl", "4e", 0.2775, 0.5409, 0.9983], ["Cl", "4e", 0.4578, 0.1645, 0.0999]], "relaxed_in": "r²SCANh", "starting_structure": "a measured one from the Crystallography Open Database"}, "notes_on_the_results": {"notes": ["Elastic constants in GPa (atoms relaxed under strains of about 1%, x along a and y in the plane of a and b): C₁₁ = 44.7, C₁₂ = 17.7, C₁₃ = 20.4, C₂₂ = 33.1, C₂₃ = 15.1, C₃₃ = 40.4, C₄₄ = 12.7, C₅₅ = 12.4, C₆₆ = 15.2, C₁₅ = 1.3, C₂₅ = 0.6, C₃₅ = 0.3, C₄₆ = 0.2.", "A polycrystal, by Hill's mean: bulk modulus 24.5 GPa, shear modulus 12.2 GPa, Young's modulus 31.5 GPa, Poisson's ratio 0.29.", "Held at the hybrid's lattice and not its own, and with its atoms relaxed, r²SCAN gives a bulk modulus of 25.0 GPa and a shear modulus of 12.2 GPa."]}, "run_times": {"this_calculation": ["r²SCAN relaxation in a fixed cell for the elastic constants, 9 runs (32 atoms, 24 k-points): from 51 s (5 steps) to 2.2 min (6 steps) on 16 vCPUs, summing to 13 min.", "r²SCANh relaxation in a fixed cell for the elastic constants, 8 runs (32 atoms, 4 k-points): from 5.8 min (3 steps) to 35 min (4 steps) on 16 vCPUs, summing to 1.7 h.", "r²SCAN single point for the elastic constants, 8 runs (32 atoms, 4 k-points): 9 to 18 s each on 4 vCPUs, summing to 2.0 min.", "r²SCAN single point for the elastic constants, 8 runs (32 atoms, 24 k-points): 7 to 18 s each on 16 vCPUs, summing to 90 s.", "Together these used 31 vCPU-hours."]}}